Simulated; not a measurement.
{"subject": "Segregation of Pd in place of Cu to the (211) twin boundary of CuAl2 (θ phase)", "series": ["Guests in place of Cu at the (211) twin boundary of CuAl2 (θ phase), in which the guest changes", "Pd in place of Cu at the grain boundaries of CuAl2 (θ phase), in which the boundary changes"], "method": "Plane-wave PAW r²SCAN, at a cutoff of 450 eV, with no spin–orbit coupling, zero-point energy or entropy. The periodic cell has 144 sites and one guest for every 0.74 nm² of the boundary, 8.4 Å from its images. Its size is fixed, and its second boundary, whose atoms are held, is 14.1 Å away. The learned potential PET-MAD proposed forms at the boundary from 43 starts. r²SCAN relaxed 6 of those forms, mostly the likeliest to be lowest. The perfect crystal, in a cell of 96 sites, was searched likewise. Throughout, the perfect crystal included, the guest replaces one Cu atom. It may prefer another sort of site, which isn't compared here. A guest beside a vacancy wasn't tried, and a large one may lie lower there. Relaxations ran to 0.015 eV/Å, looser than the program's default, on 5 k-points with a Gaussian smearing of 0.25 eV. Each energy is a single point on 27 k-points, at a smearing of 0.15 eV, with a search for lower electronic states, extrapolated to no smearing. In those the program solves a few k-points and interpolates to the rest, which isn't its default, and the search's trials take a coarser mesh. The other cells' meshes are about as dense. The other methods are such single points on r²SCAN's lowest structures, scaled to their own volume of CuAl2: PBEsol (360 eV, lengths × 1.0011) and RPBE (360 eV, lengths × 1.0199). Neighbours are an element's atoms up to 1.25 times as far as its nearest. A Bader charge is left out where the program warned that the basins are ill-defined. A segregation energy is a form's energy less that of the guest's lowest form in the perfect crystal, so a negative one means that the boundary binds it. Whether the guest would dissolve or precipitate isn't tested.", "known_errors": "In our tests on 6 cases in conducting compounds, twice the area moved the lowest segregation energy by 0.03 eV on average (3% of the mean size, and at most 0.05 eV), and the change in the work of separation by 0.02 eV on average (2% of the mean size, and at most 0.03 eV). Harder searches on other potentials found a form over 0.05 eV lower, in the bulk or at the boundary, in 1 of 20 random cases, and on the faces in 1 of 20. The wider cells were of NiAl, RuAl and TiN, the searches were in those, ZrN and TaN, and neither had a silicide or an antisite.", "lab_check": "Too few measurements could be compared to pass or fail our segregation energies in conducting compounds. Against the only one, a loosely measured free energy in NiAl, r²SCAN bound the guest too strongly, by 438% of the measured size.", "clean_boundary": {"method": "r²SCAN", "crystal": "θ phase", "disorientation_deg": 68.16, "energy_J_m2": 0.283, "excess_volume_A": -0.0, "work_of_separation_J_m2": 2.2, "roomiest_hole_radius_A": 2.11, "roomiest_hole_radius_in_the_bulk_A": 1.85, "repeat_in_coincidence_cells": 1, "found_by": "A search of 873 trials on interatomic potentials, ranked by the learned PET-MAD, varied the grains' slide, the boundary's number of atoms and its repeat, at the crystal's composition. r²SCAN relaxed the lowest candidates, and this is the lowest of those that ended soundly, or the simplest that ties with it."}, "in_the_perfect_crystal": [{"form": "in place of Cu", "r²SCAN": {"site_without_the_guest": {"neighbours": "2 Cu at a mean 2.40 Å and 8 Al at a mean 2.56 Å", "Voronoi_volume_A3": 12.1}, "guest_to_neighbours_A": {"Cu": [2.47, 2.47], "Al": [2.58, 2.58, 2.58, 2.58, 2.58, 2.58, 2.58, 2.58]}, "guest_Voronoi_volume_A3": 12.6, "largest_move_of_the_host_A": 0.07, "guest_Bader_charge_e": -3.11}}], "at_the_boundary": [{"form": "in place of Cu, 0.5 Å from the plane", "such_places_per_nm2": 2.71, "r²SCAN": {"site_without_the_guest": {"neighbours": "2 Cu at a mean 2.49 Å and 8 Al at a mean 2.55 Å", "Voronoi_volume_A3": 12.4}, "guest_to_neighbours_A": {"Al": [2.5, 2.51, 2.53, 2.58, 2.6, 2.6, 2.61, 2.71], "Cu": [2.52, 2.63]}, "guest_Voronoi_volume_A3": 13.0, "largest_move_of_the_host_A": 0.08, "guest_Bader_charge_e": -3.22, "segregation_energy_eV": -0.17}}, {"form": "in place of Cu, 1.8 Å from the plane (the roomiest site)", "such_places_per_nm2": 2.71, "r²SCAN": {"site_without_the_guest": {"neighbours": "2 Cu at a mean 2.42 Å and 8 Al at a mean 2.58 Å", "Voronoi_volume_A3": 12.7}, "guest_to_neighbours_A": {"Cu": [2.48, 2.56], "Al": [2.51, 2.53, 2.6, 2.61, 2.61, 2.63, 2.67, 2.7]}, "guest_Voronoi_volume_A3": 13.3, "largest_move_of_the_host_A": 0.1, "guest_Bader_charge_e": -2.88, "segregation_energy_eV": -0.12}}, {"form": "in place of Cu, 3.1 Å from the plane", "such_places_per_nm2": 2.71, "r²SCAN": {"site_without_the_guest": {"neighbours": "2 Cu at a mean 2.44 Å and 8 Al at a mean 2.53 Å", "Voronoi_volume_A3": 11.9}, "guest_to_neighbours_A": {"Al": [2.49, 2.49, 2.56, 2.58, 2.58, 2.59, 2.59, 2.6], "Cu": [2.5, 2.54]}, "guest_Voronoi_volume_A3": 12.5, "largest_move_of_the_host_A": 0.09, "segregation_energy_eV": -0.12}}, {"form": "in place of Cu, 2.8 Å from the plane", "such_places_per_nm2": 2.71, "r²SCAN": {"site_without_the_guest": {"neighbours": "2 Cu at a mean 2.40 Å and 8 Al at a mean 2.55 Å", "Voronoi_volume_A3": 12.0}, "guest_to_neighbours_A": {"Cu": [2.47, 2.51], "Al": [2.47, 2.51, 2.59, 2.59, 2.6, 2.6, 2.61, 2.61]}, "guest_Voronoi_volume_A3": 12.6, "largest_move_of_the_host_A": 0.1, "segregation_energy_eV": -0.08}}, {"form": "in place of Cu, 1.7 Å from the plane (the tightest site)", "such_places_per_nm2": 2.71, "r²SCAN": {"site_without_the_guest": {"neighbours": "3 Cu at a mean 2.48 Å and 7 Al at a mean 2.52 Å", "Voronoi_volume_A3": 11.9}, "guest_to_neighbours_A": {"Cu": [2.49, 2.57, 2.63], "Al": [2.5, 2.52, 2.53, 2.54, 2.55, 2.56, 2.64]}, "guest_Voronoi_volume_A3": 12.5, "largest_move_of_the_host_A": 0.11, "guest_Bader_charge_e": -2.86, "segregation_energy_eV": 0.02}}, {"form": "in place of Cu, 0.7 Å from the plane", "such_places_per_nm2": 2.71, "r²SCAN": {"site_without_the_guest": {"neighbours": "3 Cu at a mean 2.42 Å and 8 Al at a mean 2.67 Å", "Voronoi_volume_A3": 12.7}, "guest_to_neighbours_A": {"Cu": [2.49, 2.53, 2.58], "Al": [2.54, 2.55, 2.57, 2.58, 2.67, 2.68, 2.73]}, "guest_Voronoi_volume_A3": 13.3, "largest_move_of_the_host_A": 0.12, "guest_Bader_charge_e": -2.51, "segregation_energy_eV": 0.05}}], "lowest_form": {"segregation_energy_eV": {"r²SCAN": -0.17, "PBEsol": -0.13, "RPBE": -0.13}, "agreement": "The methods agree on the sign. In r²SCAN, PBEsol and RPBE the boundary binds the guest. They span 0.04 eV, or 24% of the largest."}, "cohesion": {"method": "The cell is parted at the weakest cut that was found for the clean boundary (others may be as weak) by 13 Å of vacuum, with a dipole correction, and relaxed. The change in the work of separation is the guest's energy on the faces less that in its lowest form at the boundary (Rice and Wang's measure), so a positive one strengthens it and a negative one embrittles it. This is ideal brittle parting, with no plasticity, and it matters only as far as the guest gathers there. r²SCAN relaxed 3 of the potential's forms on the faces.", "lab_check": "Too few measurements could be compared to pass or fail our changes to cohesion in conducting compounds. r²SCAN had the right sign for 0 of 2 guests that mechanical tests find to strengthen NiAl's boundaries, or for 2 of 2 with the guest left where the cut finds it. No other compound was checked.", "with_the_guest_in_its_lowest_form_on_or_just_under_either_face": {"form": "in place of Cu, 0.9 Å beneath the outermost plane of a face that ends in Al and Cu, though open to the vacuum", "r²SCAN": {"site_without_the_guest": {"neighbours": "2 Cu at a mean 2.42 Å and 7 Al at a mean 2.56 Å"}, "guest_to_neighbours_A": {"Al": [2.52, 2.53, 2.55, 2.57, 2.62, 2.65, 2.68], "Cu": [2.53, 2.55]}, "largest_move_of_the_host_A": 0.19, "change_in_work_function_eV": 0.01, "segregation_energy_eV": -0.19}, "change_in_work_of_separation_eV_per_guest": {"r²SCAN": -0.02, "PBEsol": -0.01, "RPBE": -0.01}, "at_this_coverage": {"r²SCAN": {"J_m2": 0.0, "percent_of_the_clean_work": -0.2}}, "agreement": "In r²SCAN, PBEsol and RPBE the value is within 0.05 eV of zero."}, "with_the_guest_left_where_that_cut_finds_it": {"form": "in place of Cu, in the outermost plane of a face that ends in Al and Cu", "r²SCAN": {"site_without_the_guest": {"neighbours": "5 Al at a mean 2.48 Å and 1 Cu at a mean 2.40 Å"}, "guest_to_neighbours_A": {"Al": [2.44, 2.51, 2.52, 2.52, 2.61], "Cu": [2.54]}, "largest_move_of_the_host_A": 0.09, "guest_Bader_charge_e": -2.15, "change_in_work_function_eV": 0.04, "segregation_energy_eV": -0.13}, "change_in_work_of_separation_eV_per_guest": {"r²SCAN": 0.04, "PBEsol": 0.1, "RPBE": 0.05}, "at_this_coverage": {"r²SCAN": {"J_m2": 0.01, "percent_of_the_clean_work": 0.4}}, "agreement": "In PBEsol it raises the work of this parting, which isn't the easiest. In r²SCAN and RPBE the value is within 0.05 eV of zero. They span 0.06 eV, or 60% of the largest."}}, "structure": {"about": "The lowest form at the boundary, relaxed in r²SCAN, in Å, from the guest outwards. The boundary is normal to z.", "cell": [[6.84, -4.802, 0.0], [1.689, 9.603, 0.0], [0.0, 0.0, 28.107]], "atoms": "Pd 0.00 0.00 0.00; Al -1.35 1.46 1.52; Al 0.10 2.44 -0.58; Cu 1.67 -1.46 1.19; Al -2.35 -0.01 -0.93; Al 2.45 0.57 -0.59; Al -0.70 -1.23 2.18; Al -0.73 -2.42 -0.60; Al 0.04 -0.14 -2.60; Cu 1.54 -1.70 -1.30; Al 1.56 1.03 1.97; Al -1.43 2.47 -2.87; Al -3.06 2.65 -0.27; Cu 2.36 3.13 -1.28; Al -3.72 -0.52 1.79; Al 1.53 1.98 -3.34; Cu -2.23 0.37 3.54; Cu -2.30 0.13 -3.51; Al 0.15 3.62 2.17; Al -2.20 -3.37 1.48; Al 0.72 -3.77 1.96; Al 1.65 -1.39 3.74; Al 0.10 1.26 4.15; Al -2.28 -2.34 -2.86; Cu 2.48 3.40 1.17; Al 3.05 -0.74 -3.06; Al 0.69 -2.84 -3.34; Al -3.92 -2.15 -0.27; Al 1.57 -4.22 -0.61; Cu 3.87 1.58 -2.35; Cu 0.86 4.77 0.00; Cu 3.17 -2.90 2.30; Cu -0.70 -1.08 4.71; Cu -0.81 -1.31 -4.71; Cu 3.98 1.91 2.27; Cu 3.05 -3.22 -2.35; Al -1.47 4.81 -0.92; Al 0.88 4.67 -2.58; Al -2.87 4.27 1.80; Al 1.52 -0.45 -5.25; Al -0.80 1.16 -5.31; Al -0.75 -3.55 4.15; Al -3.06 -1.94 4.17; Al 3.15 0.76 4.47; Al -2.21 2.87 4.18; Al 2.49 3.42 3.72; Cu 0.03 3.50 -4.71; Cu 0.14 3.73 4.71; Cu -1.46 4.94 -3.50; Cu 1.54 2.02 -5.87; Cu -1.38 5.19 3.53; Cu 0.81 -2.53 5.88; Al 2.30 -4.05 4.49; Al 3.89 1.68 -4.91; Al -2.20 0.46 6.08; Cu 1.66 2.27 5.87; Cu 0.70 -2.78 -5.87; Al -3.16 -1.00 -5.64; Al 0.79 -0.06 6.52; Al 3.05 -3.13 -4.91; Al -1.65 -3.63 -5.31; Al 2.20 -5.54 -3.05; Al -2.31 3.81 -5.64; Al -0.70 2.58 6.82; Al 3.15 -1.68 6.40; Al -1.55 -2.22 6.82; Al -0.80 -1.23 -7.25; Al 0.68 -5.25 -5.25; Cu 3.04 0.55 -7.04; Cu 3.14 0.80 7.03; Al -2.29 1.41 -7.54; Al 0.69 0.89 -7.99; Al 0.05 3.57 -7.25; Al -0.05 -4.87 6.53; Al -1.35 5.27 6.08; Al 2.19 -1.77 -7.67; Cu 2.30 -4.01 7.04; Cu 2.19 -4.25 -7.04; Cu -3.04 -0.68 8.20; Al 3.04 3.03 -7.67; Al -0.69 0.18 8.76; Al 0.81 -2.46 8.43; Cu -3.15 -0.92 -8.20; Al -0.15 -3.91 -7.99; Al 1.65 2.35 8.43; Cu -2.31 3.88 -8.19; Al 2.30 -6.48 6.40; Cu -2.20 4.13 8.20; Al 2.30 -0.32 9.16; Al -3.02 1.80 8.82; Cu -0.80 2.42 -9.36; Cu -1.53 -2.15 9.37; Cu -0.69 2.65 9.37; Cu -1.64 -2.38 -9.36; Al -1.45 6.22 -7.54; Al 0.71 -1.52 -9.89; Al -1.60 0.09 -9.92; Al 3.03 0.58 -9.59; Al 0.15 4.98 8.76; Al 1.55 3.28 -9.89; Al 1.45 -5.13 9.17; Cu 0.72 0.96 -10.54; Cu 0.80 1.21 10.57; Al 2.19 -4.22 -9.59; Al -0.75 4.90 -9.92; Al -3.15 2.72 -10.33; Al -3.03 -0.62 10.73; Cu -0.04 -3.59 10.57; Cu -0.12 -3.84 -10.54; Al -2.18 6.60 8.82; Al -3.99 -2.08 -10.34; Al -0.07 -1.12 11.22; Al 2.30 -2.72 11.01; Al 3.14 2.09 11.01; Al -1.53 1.48 11.49; Al -2.18 4.18 10.73; Al 0.77 3.69 11.22; Cu 2.31 -0.23 11.72; Cu 2.19 -0.58 -11.78; Al -0.80 2.55 -11.90; Al -2.37 -3.32 11.49; Al -1.64 -2.25 -11.90; Al -3.06 0.30 -12.10; Al -0.14 -0.08 -12.58; Al 2.22 1.85 -12.28; Al 1.38 -2.95 -12.28; Cu 1.46 -5.04 11.71; Cu 1.34 -5.38 -11.78; Al 0.83 1.35 13.15; Al -2.22 5.11 -12.10; Al 0.70 4.72 -12.58; Cu -3.86 -1.79 12.77; Cu -3.01 3.02 12.77; Cu -3.14 2.75 -12.88; Al -0.02 -3.46 13.15; Al -1.62 -1.05 13.49; Cu -3.98 -2.05 -12.88; Al 1.58 -1.30 13.79; Al 3.79 0.76 13.44; Al -0.78 3.76 13.49; Cu -1.51 1.38 -14.05; Al 2.95 -4.04 13.44; Al 2.42 3.50 13.79; Cu -2.36 -3.42 -14.05"}, "run_times": ["relaxations with the learned potential PET-MAD, which propose the guest's sites, 3 runs (96 to 144 atoms): 55 to 217 s each on 16 vCPUs (AMD EPYC).", "r²SCAN relaxation, 15 runs (96 to 144 atoms): 74 to 244 s each on 8 vCPUs (AMD EPYC, AMD EPYC 9755, Intel Xeon).", "r²SCAN single point, with a search for lower electronic states, in the DFT code, 2 runs (96 atoms): 233 to 375 s each on 8 vCPUs (AMD EPYC).", "PBEsol stresses of the perfect crystal, for its lattice, in the DFT code (6 atoms): 51 s on 16 vCPUs (AMD EPYC).", "PBEsol single point, with a search for lower electronic states, in the DFT code, 2 runs (96 atoms): 141 to 158 s each on 8 vCPUs (AMD EPYC, Intel Xeon).", "RPBE stresses of the perfect crystal, for its lattice, in the DFT code (6 atoms): 49 s on 16 vCPUs (AMD EPYC).", "RPBE single point, with a search for lower electronic states, in the DFT code, 2 runs (96 atoms): 138 to 151 s each on 8 vCPUs (AMD EPYC, Intel Xeon).", "r²SCAN single point, with a search for lower electronic states, in the DFT code, 3 runs (144 atoms): 36 to 59 s each on one H100.", "r²SCAN single point, with a search for lower electronic states, in the DFT code, 6 runs (144 atoms): 337 to 1,127 s each on 16 vCPUs (AMD EPYC, Intel Xeon, Intel Xeon Platinum 8488C).", "PBEsol single point, with a search for lower electronic states, in the DFT code, 4 runs (144 atoms): 18 to 31 s each on one H100.", "PBEsol single point, with a search for lower electronic states, in the DFT code (144 atoms): 15 s on one H200.", "RPBE single point, with a search for lower electronic states, in the DFT code, 4 runs (144 atoms): 27 to 32 s each on one H100.", "RPBE single point, with a search for lower electronic states, in the DFT code (144 atoms): 18 s on one H200.", "r²SCAN single point, with a search for lower electronic states, in the DFT code (144 atoms): 44 s on one H200."]}